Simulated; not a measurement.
{"formula": "Rb2KBiBr6", "space_group": "P2_1/c", "property": "electric field gradients and quadrupole couplings", "method": {"name": "r²SCAN+rVV10", "program": "dft", "known_error": "In our tests on 74 crystals, 83 quadrupole couplings of various elements lay typically 10% from the measured ones, and within 25% four times in five, though small ones can be far off."}, "notes": ["The gradients are for atoms at rest. Vzz is the tensor's principal value of largest size. A coupling is the size of eQVzz/h, for the isotope's tabulated quadrupole moment Q (Stone, IAEA, INDC(NDS)-0833, 2021, and for Bi arXiv:2503.19488). A site's number counts its element's sites in the structure's order. The gradients are calculated with harder PAW data than usual, which can change the gradients at elements other than Bi by about a tenth.", "Spin–orbit coupling is left out, which can move the gradients at and beside Bi. In our tests it moved some heavy elements' by next to nothing, and Bi's in Bi₂Se₃ by over half.", "The remaining notes are on the crystal's structure and ground state.", "Without spin–orbit coupling, the gap in r²SCAN+rVV10 of a compound of Pb, Bi or Po can be far wider than the real one, as it is in PbTe and Bi₂Te₃.", "With spin–orbit coupling a gap in r²SCAN+rVV10 is usually too narrow, so it needn't be nearer the real one than the gap without."], "structure": {"cell": {"a": 7.668, "b": 8.534, "c": 13.586, "beta": 123.29}, "sites": [["Rb", "4e", 0.2119, 0.093, 0.751], ["K", "2a", 0, 0, 0], ["Bi", "2d", 0.5, 0, 0.5], ["Br", "4e", 0.1368, 0.1719, 0.4469], ["Br", "4e", 0.2785, 0.7079, 0.4402], ["Br", "4e", 0.383, 0.0364, 0.2624]], "relaxed_in": "r²SCAN+rVV10", "starting_structure": "a calculated one from the Alexandria database"}, "values": {"sites": {"Rb": {"Vzz_1e21_V_per_m2": -1.84, "asymmetry": 0.58, "isotope": "87Rb", "quadrupole_coupling_size_MHz": 5.94, "highest_NQR_line_MHz": 3.13}, "K": {"Vzz_1e21_V_per_m2": 0.62, "asymmetry": 0.24, "isotope": "39K", "quadrupole_coupling_size_MHz": 0.903, "highest_NQR_line_MHz": 0.456}, "Bi": {"Vzz_1e21_V_per_m2": 3.23, "asymmetry": 0.47, "Vzz_axis": "at 89° to its shortest bond (to Br)", "isotope": "209Bi", "quadrupole_coupling_size_MHz": 33.0, "highest_NQR_line_MHz": 5.4}, "Br1": {"Vzz_1e21_V_per_m2": 20.7, "asymmetry": 0.05, "isotope": "79Br", "quadrupole_coupling_size_MHz": 154, "highest_NQR_line_MHz": 77.1}, "Br2": {"Vzz_1e21_V_per_m2": 21.8, "asymmetry": 0.16, "isotope": "79Br", "quadrupole_coupling_size_MHz": 163, "highest_NQR_line_MHz": 81.8}, "Br3": {"Vzz_1e21_V_per_m2": 21.0, "asymmetry": 0.15, "isotope": "79Br", "quadrupole_coupling_size_MHz": 156, "highest_NQR_line_MHz": 78.5}}}, "ground_state": {"method": "r²SCAN+rVV10", "program": "dft", "energy_above_hull_meV_per_atom": 13, "magnetic_order": "none"}, "notes_on_the_results": {"notes": ["By Löwdin's projections, Bi's p orbital along the axis of Vzz holds 0.66 electrons, and the two across it 0.66 each on average. These counts move charge from anions to cations, so they compare only between sites with like neighbours, and to about 0.03 electron. In our tests an imbalance of under 0.2 electron followed the gradient poorly."]}, "run_times": {"this_property": ["r²SCAN+rVV10 single point with electric field gradients (20 atoms, 60 k-points, 800 eV cutoff): 82 s on 16 vCPUs (Intel Xeon).", "r²SCAN+rVV10 single point (20 atoms, 60 k-points): 40 s on 16 vCPUs (Intel Xeon).", "Together these used 33 vCPU-minutes."]}}